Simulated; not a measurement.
{"material": "amorphous SiO₂/largely crystalline HfO₂ with an oxide layer of 50% Be and 50% Mg, at 10.9×10¹⁴ cations/cm²", "family": "thinner and thicker dipole layers between amorphous silica and largely crystalline hafnia", "design": {"dopant": "Be", "codopant": "Mg", "share": 50, "cations": 12}, "added_cations_1e14_per_cm2": {"Be": 5.44, "Mg": 5.44}, "method": "Learned potentials made this structure. NEP89 quenched the two films, and PET-MAD relaxed them, and then, with every mass set to 25 u, melted the middle of the stack at 5000 K, held it at 3200 K for 4.5 ps, cooled it to 1400 K in 9 ps and then to 100 K, and relaxed it. r²SCAN at 500 eV (PAW, Γ point, dipole correction) then relaxed it for up to 12 steps, towards 0.12 eV/Å. Atoms tagged 0 stayed where the potentials put them, and those tagged 2 moved as one body. The undoped stacks' and crystalline oxides' values were calculated beforehand in the DFT code, with the same PAW files. A threshold shift is the vacuum step of a blank, which is the same stack with a layer of HfO₂, less this stack's. The blank's layer has as many cations as this one. What HSE06 adds to the blank is taken from a blank with eight. No cell was tested for whether bonds still join the silica to the hafnia.", "check_against_measurements": "At this dose the method failed its check. With La, Al and Y, mean shifts from the blank were 0.37 V off, where predicting no shift gives 0.29, though the three came out in the measured order. From the stack with no layer, which wasn't the check's zero, they were 0.20 V off. The measured values were interpolated or scaled from other doses, and the other elements and quantities are unchecked at this one. No measured shift was compared for Be. Measured with Mg alone, in other stacks: −0.2 V (Ritzenthaler et al., ICICDT 2015) and −0.5 V (Sato et al., VLSI Symposium 2008), both at unknown doses.", "limits": "There is no silicon channel, gate metal or fixed charge, and the layer was put at the interface by hand. The potentials have no explicit long-range electrostatics. PET-MAD's energies favour large dipoles more than r²SCAN's do, so it probably exaggerates differences between layers. The slab's free faces can set its gap. The melt's height is fixed by an assumed volume for each oxide, which the added thickness mostly repeats.", "note": "This is one small glass. Its step scatters from glass to glass by 0.6 to 1.2 V, depending on the layer, so only the mean of many is a prediction. A state's shares are as the DFT code divides it among the atoms, and another division would give other shares.", "zero_of_the_shifts": "The blank only adds HfO₂ to HfO₂, which should shift nothing, yet its vacuum step lies 0.41 ± 0.05 V from that of the stack with no layer, for an unknown cause. So the zero of these shifts is unsure by about that much, and those from the blank were mostly more negative than the measured ones. This layer's mean shift is negative from the blank and positive from the stack with no layer, so the calculation doesn't show which way it moves a threshold.", "threshold_shift_of_all_cells_V": {"mean": -0.399, "standard_error": 0.084, "cells": 128, "mean_from_the_stack_with_no_layer": 0.011}, "r2SCAN": {"vacuum_step_hafnia_less_silica_eV": -1.129, "slab_gap_eV": 3.782, "highest_filled_state_shares": {"Si": 0.02, "O": 0.92, "Hf": 0.01, "Be": 0.05, "Mg": 0.01}, "lowest_empty_state_shares": {"Si": 0.0, "O": 0.41, "Hf": 0.57, "Be": 0.0, "Mg": 0.01}, "threshold_shift_V": -0.387, "largest_force_left_eV_per_angstrom": 0.094, "dopants": {"Be": {"effective_coordination_number": 3.54, "oxygen_bond_angstrom": 1.611, "share_of_its_oxygens_on_Si": 0.44, "share_of_its_oxygens_on_Hf": 0.44}, "Mg": {"effective_coordination_number": 4.12, "oxygen_bond_angstrom": 2.035, "share_of_its_oxygens_on_Si": 0.36, "share_of_its_oxygens_on_Hf": 0.59}}, "Si_O_Si_bridges": 42, "oxygens_on_one_Si": 11, "O_O_bonds": 0}, "structure_from_the_learned_potentials": {"cell_angstrom": [10.5, 10.5, 29.0], "elements": "Si Si O O O Si O Si Si O O Si O O Si O O O O O O Si O O Si Si Si Si O O O Si O O O O Si O Si O O O O O Si O O O Si O O Si O Si O O Si O O O Si O Si O O O O O Si O Si O Hf O Hf O O O O O O O O O Hf Hf Hf Hf O O O O O O O Hf Hf Hf O O O O O Hf Hf O O O O Hf O Hf O O O Hf O Hf Hf O Hf O O Hf O O O O Hf Hf Hf O Hf O O O O O Hf O Hf O O O Be O O O Mg O O Mg Mg Mg O Be O Be Mg Mg O O Be Be O O O Be", "tags": "110100111011100001001011010000100110001000000011011111000101111100111011111111111121212121222112112221222221222212122122121212212121112121111222111111111111111111111111", "positions_angstrom": [[9.351, 5.672, 12.7], [5.797, 7.59, 9.799], [6.332, 1.3, 5.452], [2.72, 4.909, 12.922], [5.314, 8.679, 8.659], [4.929, 1.329, 6.305], [4.733, 2.17, 11.674], [7.59, 4.296, 10.692], [1.816, 9.069, 14.993], [9.841, 3.925, 7.179], [5.99, 4.417, 10.974], [8.642, 1.47, 11.925], [0.91, 3.549, 11.729], [1.359, 10.039, 5.698], [8.41, 9.022, 7.646], [3.289, 8.158, 5.878], [5.456, 6.79, 6.675], [8.424, 5.487, 11.348], [3.045, 9.826, 7.891], [9.927, 9.384, 7.217], [4.525, 6.699, 10.271], [8.284, 3.799, 7.64], [2.258, 1.562, 10.697], [9.994, 1.514, 11.041], [10.483, 0.13, 6.343], [9.623, 8.556, 13.331], [7.74, 1.018, 6.226], [6.879, 6.454, 7.369], [4.402, 2.863, 6.385], [0.426, 1.409, 7.214], [1.568, 0.094, 15.611], [3.821, 6.833, 6.658], [3.861, 0.31, 5.615], [3.859, 5.406, 15.174], [2.158, 3.216, 15.05], [8.003, 7.577, 7.041], [0.567, 2.962, 7.605], [3.082, 6.84, 8.136], [0.85, 2.332, 10.669], [7.867, 2.301, 7.212], [8.279, 9.181, 9.238], [9.19, 0.723, 5.472], [6.716, 6.516, 8.989], [3.444, 5.372, 6.031], [4.472, 10.071, 8.664], [1.948, 3.514, 7.03], [5.937, 3.754, 13.618], [4.307, 0.043, 10.179], [2.856, 9.693, 6.261], [8.951, 7.054, 13.534], [7.58, 2.811, 11.611], [3.481, 5.829, 9.35], [6.684, 8.282, 10.992], [2.53, 4.75, 14.562], [8.104, 3.951, 9.232], [0.556, 2.949, 9.223], [3.469, 4.04, 6.981], [3.317, 8.812, 14.492], [7.447, 10.14, 7.008], [8.581, 9.441, 14.212], [5.795, 3.26, 12.123], [3.318, 0.096, 12.621], [1.604, 5.02, 11.766], [0.361, 5.996, 12.139], [3.98, 4.497, 8.486], [5.157, 0.792, 7.839], [2.278, 5.416, 10.346], [7.723, 0.263, 11.333], [3.631, 0.945, 11.357], [7.414, 4.981, 6.944], [8.023, 9.246, 10.832], [9.33, 8.809, 11.728], [7.416, 6.484, 19.475], [3.828, 4.923, 17.836], [7.47, 1.162, 19.435], [2.303, 2.549, 19.906], [9.352, 0.611, 16.152], [5.615, 7.8, 19.899], [0.63, 8.72, 13.893], [9.183, 0.012, 19.618], [5.818, 9.71, 13.688], [9.3, 2.546, 19.833], [2.247, 9.511, 23.54], [7.316, 7.781, 18.021], [2.245, 2.827, 22.014], [2.184, 3.861, 18.362], [5.744, 8.076, 22.02], [9.045, 8.924, 18.1], [3.995, 6.673, 21.534], [5.735, 0.033, 19.62], [9.246, 9.507, 23.545], [7.495, 9.195, 21.727], [2.244, 1.451, 23.487], [5.772, 8.696, 16.134], [9.631, 7.824, 16.676], [3.997, 0.162, 23.112], [2.367, 9.052, 18.16], [9.402, 3.568, 17.907], [2.245, 6.702, 23.49], [0.495, 9.194, 21.724], [0.498, 6.674, 21.533], [4.02, 7.664, 17.806], [0.495, 3.945, 21.722], [5.745, 2.828, 22.014], [7.496, 0.16, 23.113], [2.243, 4.26, 23.541], [7.494, 6.675, 21.534], [5.76, 5.28, 19.296], [3.994, 1.424, 21.53], [7.496, 5.411, 23.113], [0.498, 1.423, 21.529], [9.246, 2.827, 22.014], [9.32, 7.623, 19.734], [5.747, 4.256, 23.543], [7.168, 1.162, 15.25], [3.995, 5.411, 23.115], [7.497, 1.423, 21.53], [5.683, 9.042, 18.138], [0.496, 5.41, 23.112], [9.246, 6.698, 23.487], [0.454, 1.048, 19.469], [3.996, 3.945, 21.726], [2.3, 5.222, 19.808], [9.246, 8.077, 22.018], [3.949, 10.243, 17.822], [3.998, 9.197, 21.723], [9.245, 1.447, 23.483], [0.514, 5.091, 17.908], [2.246, 8.078, 22.017], [3.995, 1.165, 19.39], [0.496, 0.162, 23.11], [2.187, 7.791, 19.704], [3.96, 6.355, 19.386], [7.422, 10.304, 17.734], [5.745, 9.505, 23.548], [0.486, 10.005, 17.902], [9.246, 4.258, 23.541], [8.984, 1.498, 13.473], [5.546, 3.77, 17.903], [7.556, 2.334, 17.759], [6.804, 8.275, 14.56], [5.746, 1.445, 23.482], [7.496, 3.945, 21.724], [5.743, 6.696, 23.489], [0.269, 0.254, 16.495], [3.847, 2.426, 17.709], [5.703, 2.568, 19.751], [5.958, 6.542, 14.484], [7.571, 3.338, 14.88], [6.168, 4.268, 16.113], [8.354, 5.022, 18.66], [3.053, 1.615, 15.793], [0.614, 6.34, 19.62], [4.176, 7.366, 15.669], [2.249, 0.034, 19.653], [7.849, 1.014, 16.687], [9.126, 4.389, 13.59], [5.876, 0.505, 14.701], [0.089, 3.662, 14.686], [0.44, 6.51, 16.353], [9.215, 3.507, 16.002], [1.107, 5.447, 14.925], [8.612, 0.549, 14.693], [4.139, 10.097, 13.843], [0.676, 2.343, 17.893], [1.801, 8.062, 16.33], [4.448, 0.812, 14.884], [5.455, 5.064, 14.86]]}, "structure_after_r2SCAN": {"cell_angstrom": [10.5, 10.5, 29.0], "elements": "Si Si O O O Si O Si Si O O Si O O Si O O O O O O Si O O Si Si Si Si O O O Si O O O O Si O Si O O O O O Si O O O Si O O Si O Si O O Si O O O Si O Si O O O O O Si O Si O Hf O Hf O O O O O O O O O Hf Hf Hf Hf O O O O O O O Hf Hf Hf O O O O O Hf Hf O O O O Hf O Hf O O O Hf O Hf Hf O Hf O O Hf O O O O Hf Hf Hf O Hf O O O O O Hf O Hf O O O Be O O O Mg O O Mg Mg Mg O Be O Be Mg Mg O O Be Be O O O Be", "tags": "110100111011100001001011010000100110001000000011011111000101111100111011111111111121212121222112112221222221222212122122121212212121112121111222111111111111111111111111", "positions_angstrom": [[9.216, 5.543, 12.636], [5.756, 7.562, 9.787], [6.332, 1.3, 5.452], [2.606, 4.854, 12.856], [5.314, 8.679, 8.659], [4.929, 1.329, 6.305], [4.563, 2.06, 11.692], [7.457, 4.216, 10.654], [1.641, 8.821, 14.943], [9.841, 3.925, 7.179], [5.844, 4.266, 10.871], [8.546, 1.408, 11.894], [0.837, 3.474, 11.706], [1.359, 10.039, 5.698], [8.41, 9.022, 7.646], [3.289, 8.158, 5.878], [5.456, 6.79, 6.675], [8.216, 5.432, 11.34], [3.045, 9.826, 7.891], [9.927, 9.384, 7.217], [4.496, 6.663, 10.269], [8.284, 3.799, 7.64], [2.123, 1.422, 10.7], [9.87, 1.487, 10.976], [10.483, 0.13, 6.343], [9.469, 8.401, 13.283], [7.74, 1.018, 6.226], [6.879, 6.454, 7.369], [4.402, 2.863, 6.385], [0.426, 1.409, 7.214], [1.383, -0.161, 15.565], [3.821, 6.833, 6.658], [3.861, 0.31, 5.615], [3.693, 5.136, 15.118], [2.003, 2.948, 14.825], [8.003, 7.577, 7.041], [0.567, 2.962, 7.605], [3.082, 6.84, 8.136], [0.762, 2.262, 10.648], [7.867, 2.301, 7.212], [8.279, 9.181, 9.238], [9.19, 0.723, 5.472], [6.716, 6.516, 8.989], [3.444, 5.372, 6.031], [4.472, 10.071, 8.664], [1.948, 3.514, 7.03], [5.816, 3.62, 13.545], [4.257, 0.002, 10.175], [2.856, 9.693, 6.261], [8.784, 6.908, 13.48], [7.455, 2.718, 11.562], [3.441, 5.813, 9.35], [6.638, 8.231, 10.985], [2.367, 4.516, 14.462], [8.104, 3.951, 9.232], [0.556, 2.949, 9.223], [3.469, 4.04, 6.981], [3.14, 8.569, 14.434], [7.447, 10.14, 7.008], [8.406, 9.288, 14.12], [5.661, 3.137, 12.051], [3.173, -0.101, 12.57], [1.493, 4.965, 11.703], [0.208, 5.902, 12.045], [3.98, 4.497, 8.486], [5.157, 0.792, 7.839], [2.202, 5.392, 10.303], [7.636, 0.186, 11.334], [3.499, 0.814, 11.357], [7.414, 4.981, 6.944], [7.966, 9.185, 10.816], [9.26, 8.7, 11.686], [7.199, 6.15, 19.368], [3.593, 4.6, 17.743], [7.249, 0.843, 19.321], [2.067, 2.199, 19.799], [9.164, 0.391, 16.079], [5.379, 7.456, 19.792], [0.475, 8.513, 13.825], [8.95, -0.327, 19.526], [5.64, 9.446, 13.611], [9.074, 2.203, 19.715], [2.011, 9.145, 23.43], [7.096, 7.464, 17.931], [2.009, 2.461, 21.905], [1.958, 3.541, 18.282], [5.508, 7.71, 21.91], [8.811, 8.608, 17.999], [3.759, 6.307, 21.424], [5.522, -0.297, 19.516], [9.01, 9.142, 23.435], [7.258, 8.829, 21.618], [2.008, 1.085, 23.377], [5.608, 8.438, 16.038], [9.39, 7.541, 16.541], [3.761, -0.204, 23.002], [2.144, 8.731, 18.071], [9.191, 3.251, 17.784], [2.009, 6.336, 23.38], [0.259, 8.829, 21.615], [0.262, 6.308, 21.424], [3.814, 7.344, 17.683], [0.259, 3.579, 21.612], [5.509, 2.462, 21.905], [7.26, -0.205, 23.003], [2.007, 3.894, 23.431], [7.258, 6.309, 21.424], [5.544, 4.953, 19.167], [3.758, 1.058, 21.421], [7.26, 5.045, 23.004], [0.262, 1.057, 21.419], [9.009, 2.461, 21.904], [9.096, 7.291, 19.626], [5.51, 3.89, 23.434], [6.995, 0.935, 15.13], [3.759, 5.045, 23.006], [7.26, 1.057, 21.42], [5.464, 8.722, 18.039], [0.26, 5.045, 23.003], [9.01, 6.332, 23.378], [0.224, 0.715, 19.364], [3.76, 3.579, 21.617], [2.078, 4.879, 19.727], [9.009, 7.711, 21.909], [3.725, 9.912, 17.74], [3.762, 8.832, 21.614], [9.009, 1.081, 23.373], [0.299, 4.772, 17.809], [2.01, 7.712, 21.908], [3.766, 0.828, 19.281], [0.26, -0.204, 23.001], [1.964, 7.439, 19.584], [3.737, 6.024, 19.27], [7.211, 10.01, 17.613], [5.509, 9.139, 23.439], [0.258, 9.686, 17.811], [9.01, 3.892, 23.432], [8.905, 1.391, 13.443], [5.317, 3.446, 17.804], [7.332, 2.038, 17.641], [6.655, 8.029, 14.475], [5.51, 1.079, 23.372], [7.26, 3.579, 21.615], [5.506, 6.33, 23.38], [0.072, 0.01, 16.445], [3.615, 2.105, 17.598], [5.471, 2.233, 19.637], [5.784, 6.309, 14.406], [7.376, 3.118, 14.826], [5.972, 4.011, 16.046], [8.168, 4.695, 18.593], [2.852, 1.366, 15.672], [0.386, 5.999, 19.517], [4.035, 7.098, 15.559], [2.02, -0.306, 19.556], [7.642, 0.734, 16.588], [9.011, 4.225, 13.471], [5.711, 0.249, 14.606], [-0.087, 3.376, 14.54], [0.205, 6.211, 16.258], [9.03, 3.288, 15.879], [0.934, 5.176, 14.845], [8.457, 0.372, 14.611], [3.977, 9.846, 13.786], [0.458, 2.011, 17.772], [1.57, 7.787, 16.242], [4.288, 0.549, 14.838], [5.287, 4.826, 14.784]]}, "run_times": ["melt and quench of 2 cells with the learned potential PET-MAD, 64 runs (168 atoms): 2,767 to 6,503 s each on 4 vCPUs (AMD EPYC, Intel Xeon).", "r²SCAN relaxation, 128 runs (168 atoms): 121 to 727 s each on 16 vCPUs (AMD EPYC, Intel Xeon).", "HSE06 single point, 4 runs (168 atoms): 395 to 955 s each on 16 vCPUs (AMD EPYC, Intel Xeon)."]}